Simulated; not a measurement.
{"formula": "YScInAl", "space_group": "F-43m", "property": "optical response and colour of a metal", "method": {"name": "r²SCAN", "program": "dft", "known_error": "In our tests on 21 metals, its reflectance near 633 nm missed the measured one by 4 percentage points in the median, but by 19 to 28 in copper, TiN and AuAl₂, and in an earlier test by 38 in VN."}, "notes": ["The spectrum is that of independent particles, without local fields or spin–orbit coupling. The free electrons' damping isn't calculated, but taken as 0.1 eV. The transitions between bands are smeared by 0.1 eV, and their lifetimes, which would smooth peaks and dips, are left out.", "A reflectance is a flat surface's at normal incidence, and the colour is that of its mirror reflection in daylight. They and ε are means over polarisations. The film is free-standing and has that mean ε, and the sunlight is AM1.5G. The sphere is far smaller than the wavelength, and a value for a range is a mean over photon energy. The dip is the lowest clear local minimum from 390 to 750 nm, and its place is only rough.", "The lowest plasmon is taken as the first energy at which ε₁ rises through zero with an ε₂ under 2, or under 5 if that zero is sharp. The strongest peak of energy loss can lie far higher. Over 8 eV ε₁ often grazes zero, so the plasmon can be many eV wide, and another zero could have counted. Its energy hasn't been tested against measurement."], "structure": {"cell": {"a": 7.156}, "sites": [["Y", "4a", 0, 0, 0], ["Sc", "4b", 0.5, 0.5, 0.5], ["In", "4c", 0.25, 0.25, 0.25], ["Al", "4d", 0.75, 0.75, 0.75]], "relaxed_in": "r²SCAN", "starting_structure": "a calculated one from the Alexandria database"}, "values": {"unscreened_plasma_energy_of_free_electrons_eV": 3.45, "lowest_plasmon_eV": 13.27, "interband_onset_eV": null, "reflectance_percent": {"450 nm": 57, "550 nm": 59, "633 nm": 58, "650 nm": 59}, "permittivity_at_633_nm": {"ε1": -0.94, "ε2": 26}, "dip_in_reflectance": {"wavelength_nm": 480, "reflectance_percent": 54}, "interband_ε2": {"0.5 eV": 13, "0.75 eV": 16, "1 eV": 30, "1.25 eV": 40, "1.5 eV": 35, "2 eV": 26, "3 eV": 15, "5 eV": 7.0}, "plasmonic_quality_−ε1/ε2_at_633_nm": 0.04, "colour_CIELAB": {"L*": 81, "a*": 0, "b*": 2, "C*": 2}, "sunlight_absorbed_by_an_opaque_piece_percent": 42, "daylight_through_a_10_nm_film_percent": 19, "absorption_of_a_small_sphere_in_water_um2_per_um3": {"400 to 700 nm": 13, "700 to 1350 nm": 3.6}, "mean_interband_ε2_from_800_to_2500_nm": 28}, "ground_state": {"method": "r²SCAN", "program": "dft", "energy_above_hull_meV_per_atom": 95, "magnetic_order": "none"}, "notes_on_the_results": {"notes": ["The mean ε₁ first rises through zero at 0.58 eV, but with an ε₂ of 20 that is too damped to count as a plasmon. The lowest zero that is sharp, or has little loss, is the plasmon at 13.27 eV.", "Up to 8 eV, the mean ε₂ of the transitions between bands has a local peak of 41 at 1.3 eV. It is already over 1 at 0.3 eV, the lowest energy that is looked at, so no onset is given. A clear window, in which it stays under 1 just above the plasmon, is looked for only where the plasmon lies under 5 eV.", "The absorption of a small sphere of it in water has no strong, clear peak between 0.5 and 5 eV, but rises to 74 μm² per μm³ by 5 eV. The sphere's plasmon needs ε₁ near −3.5 and a small ε₂."]}, "run_times": {"this_property": ["r²SCAN single point with independent-particle optics (4 atoms, 9×9×9 k-mesh, 57 bands, k·p interpolation between the k-points): 24 s on 4 vCPUs (Intel Xeon)."]}}